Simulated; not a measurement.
{"material": "amorphous Hf₄₀Si₃₂Al₂₈ oxide", "family": "amorphous high-κ oxides", "design": {"base": "Hf", "second": "Al", "second_percent": 28, "third": "Si", "third_percent": 32, "fourth": null, "fourth_percent": 0, "nitrogen": 0}, "nominal_atomic_percent": {"Al": 9.79, "Hf": 13.99, "O": 65.03, "Si": 11.19}, "method": "One cell of this glass, which learned potentials quenched from the melt and DFT then relaxed. One cell's values scatter about the glass's. Springs kept the hot anions from pairing. So fast a quench leaves more disorder than a real glass has, and the composition may really crystallise or unmix. VASP then calculated the cells in r²SCAN+rVV10 at one k-point, without spin. A cell counts as relaxed if no force is over 0.15 eV/Å. A learned potential proposes how the ions follow a strain or a field, and directions in which it slides are pinned. That can leave one cell's modulus a fifth too high. The moduli are Voigt's averages, an upper bound. Neighbours are counted within 1.32 times the cation's usual distance to its three nearest anions, and their means are over the cations. The mean bond length averages each kind of bond's median. The formation energy is from the elements' crystals and molecules, whose runs had their own cutoff and k-meshes, with no correction. The electrons' responses are plain r²SCAN's. The spectrum is of independent electrons on a finer mesh, with the empty bands raised by HSE06's shift. Tauc's line is fitted where α is 30,000 to 200,000 per cm, and no gap is given where it ends well below the cells' lowest transitions. The index is at 633 nm, from ε∞ in a finite field, with that spectrum's dispersion.", "check_against_measurements": {"summary": "Against measurements on dense films and bulk glasses of oxides and oxynitrides, this method's mean error, and its root-mean-square error in a change, were: density 1% low and 5% (45 cases); Young's modulus 18% low and 21% (29 cases); index 1% high and 3% (34 cases); dielectric constant κ 3% low and 37% (76 cases); Tauc gap 13% low and 23% (31 cases, and 1 with no value). Over amorphous materials of all sorts, they were 1% high and 2% for 50 bond lengths, and 1% high and 13% for 53 coordination numbers. No formation energy or thermal conductivity was compared.", "properties": {"density": {"bar": "met", "least_change_taken_as_resolved": "12%"}, "Young's modulus": {"bar": "missed, with an error in a change of 21% (23% among films), against a bar of 11% and 64% for predicting no change", "least_change_taken_as_resolved": "26%"}, "refractive index": {"bar": "missed, with an error in a change of 4.1% among films, against a bar of 3.5% and 19% for predicting no change", "least_change_taken_as_resolved": "7%"}, "dielectric constant κ": {"bar": "missed, with an error in a change of 37% (45% among films), against a bar of 15% and 90% for predicting no change", "least_change_taken_as_resolved": "57%"}, "Tauc gap": {"bar": "missed, with an error in a change of 23%, against a bar of 9% and 39% for predicting no change", "least_change_taken_as_resolved": "26%"}, "mean bond length": {"bar": "missed, with an error in a change of 2.7% among films, against a bar of 2% and 22% for predicting no change", "least_change_taken_as_resolved": "4%"}, "mean coordination number": {"bar": "missed, with an error in a change of 13% (15% among films), against a bar of 10% and 69% for predicting no change", "least_change_taken_as_resolved": "17%"}}}, "atoms_in_the_cell": {"Al": 10, "Hf": 14, "O": 67, "Si": 12}, "density_g_per_cm3": 5.806, "youngs_modulus_gpa": 130.296, "mean_coordination": 5.194, "mean_bond_length_angstrom": 1.918, "formation_energy_ev_per_atom": -3.328, "static_dielectric_constant": 10.399, "refractive_index": 1.827, "tauc_gap_ev": 5.902, "bulk_modulus_gpa": 100.492, "shear_modulus_gpa": 50.742, "electronic_dielectric_constant": 3.271, "hse06_gap_between_levels_at_gamma_ev": 5.55, "failures": [], "structure_from_the_learned_potential": {"cubic_cell_side_angstrom": 10.625, "positions_angstrom": {"Al": [[0.976, 4.933, 3.41], [1.206, 7.718, 3.277], [4.95, 8.729, 3.629], [8.581, 1.741, 1.675], [3.874, 1.08, 3.981], [7.506, 3.506, 6.874], [4.634, 3.575, 5.651], [10.138, 10.156, 5.261], [6.131, 7.79, 6.588], [6.157, 2.137, 2.673]], "Hf": [[6.224, 5.454, 3.856], [3.777, 3.973, 2.252], [9.159, 6.334, 2.229], [1.604, 0.307, 7.926], [2.891, 7.771, 8.484], [1.518, 2.656, 4.958], [7.907, 7.586, 9.244], [2.75, 6.47, 0.782], [0.171, 8.001, 10.213], [5.172, 5.369, 8.254], [6.926, 3.07, 10.001], [0.617, 0.339, 2.55], [3.196, 6.141, 5.317], [10.386, 3.12, 8.211]], "O": [[8.362, 5.375, 4.01], [2.372, 6.175, 2.941], [4.955, 2.546, 10.192], [8.445, 4.944, 6.677], [3.291, 8.472, 10.445], [8.43, 3.148, 8.556], [0.286, 9.338, 3.733], [4.449, 7.169, 6.977], [2.737, 4.534, 0.699], [5.219, 0.306, 8.791], [3.956, 6.265, 9.473], [7.803, 0.617, 8.788], [6.424, 9.354, 2.764], [6.911, 1.679, 1.103], [10.264, 1.172, 4.461], [10.435, 0.937, 8.846], [4.329, 2.014, 2.547], [1.687, 6.928, 7.058], [1.753, 4.759, 5.149], [4.249, 4.654, 4.24], [8.183, 10.149, 4.517], [4.679, 6.043, 1.515], [4.217, 0.206, 0.541], [8.925, 10.617, 2.043], [3.718, 8.834, 2.31], [1.237, 9.187, 8.885], [7.149, 6.868, 5.426], [9.11, 6.933, 0.229], [8.769, 8.149, 2.798], [6.745, 6.564, 7.95], [1.523, 6.678, 9.717], [2.285, 8.003, 4.81], [3.94, 4.715, 6.779], [6.434, 7.563, 10.572], [3.15, 9.466, 7.146], [0.302, 4.835, 7.536], [10.353, 3.6, 4.304], [1.066, 2.13, 6.905], [8.612, 2.399, 6.002], [10.432, 2.018, 1.616], [5.913, 9.131, 5.332], [6.339, 3.897, 5.434], [2.858, 1.197, 9.096], [6.578, 0.663, 6.544], [1.258, 10.247, 5.904], [9.148, 9.282, 9.537], [6.099, 3.533, 8.042], [8.687, 3.313, 0.616], [6.807, 8.988, 7.872], [2.063, 1.055, 3.675], [10.569, 4.742, 1.77], [5.95, 3.889, 2.558], [3.76, 10.019, 4.587], [5.863, 0.968, 4.113], [7.104, 6.12, 2.026], [0.022, 6.454, 3.597], [3.602, 2.2, 5.368], [9.881, 6.867, 5.937], [9.479, 10.081, 6.924], [9.863, 7.101, 8.447], [2.021, 3.48, 3.07], [6.356, 4.991, 10.279], [0.972, 7.697, 1.439], [0.432, 3.458, 10.019], [8.111, 2.324, 3.316], [1.754, 10.228, 1.16], [4.861, 7.031, 4.19]], "Si": [[4.289, 1.14, 9.849], [6.655, 10.557, 5.111], [0.131, 6.397, 7.26], [2.624, 9.403, 5.589], [8.555, 6.016, 5.528], [6.092, 6.212, 0.752], [6.537, 10.594, 8.005], [10.326, 3.475, 0.795], [9.254, 10.518, 8.464], [3.272, 9.61, 0.972], [8.014, 9.524, 2.897], [9.203, 2.476, 4.526]]}}, "structure_relaxed_by_dft": {"cubic_cell_side_angstrom": 10.611, "positions_angstrom": {"Al": [[0.97, 4.911, 3.41], [1.19, 7.7, 3.285], [4.949, 8.712, 3.62], [8.579, 1.734, 1.66], [3.87, 1.074, 3.968], [7.497, 3.501, 6.873], [4.632, 3.562, 5.648], [10.123, 10.132, 5.26], [6.124, 7.781, 6.589], [6.154, 2.124, 2.658]], "Hf": [[6.216, 5.438, 3.848], [3.778, 3.952, 2.228], [9.148, 6.311, 2.222], [1.609, 0.312, 7.917], [2.889, 7.76, 8.471], [1.522, 2.638, 4.947], [7.891, 7.587, 9.242], [2.739, 6.463, 0.782], [0.169, 8.0, 10.205], [5.163, 5.361, 8.249], [6.927, 3.065, 9.995], [0.604, 0.328, 2.542], [3.187, 6.121, 5.288], [10.374, 3.123, 8.174]], "O": [[8.351, 5.353, 4.003], [2.373, 6.165, 2.963], [4.932, 2.59, 10.215], [8.441, 4.936, 6.665], [3.295, 8.46, 10.421], [8.423, 3.156, 8.553], [0.282, 9.315, 3.737], [4.445, 7.159, 6.972], [2.693, 4.532, 0.702], [5.209, 0.361, 8.781], [3.939, 6.245, 9.468], [7.793, 0.635, 8.784], [6.417, 9.342, 2.757], [6.91, 1.662, 1.087], [10.257, 1.165, 4.458], [10.423, 0.944, 8.836], [4.329, 1.998, 2.536], [1.676, 6.943, 7.048], [1.748, 4.737, 5.146], [4.25, 4.627, 4.225], [8.178, 10.135, 4.511], [4.666, 6.012, 1.512], [4.209, 0.213, 0.54], [8.926, 10.597, 2.042], [3.716, 8.815, 2.302], [1.238, 9.182, 8.878], [7.132, 6.857, 5.414], [9.088, 6.925, 0.232], [8.76, 8.125, 2.802], [6.743, 6.56, 7.941], [1.519, 6.678, 9.706], [2.282, 7.991, 4.802], [3.938, 4.715, 6.762], [6.407, 7.567, 10.562], [3.16, 9.464, 7.136], [0.301, 4.844, 7.519], [10.345, 3.591, 4.285], [1.076, 2.122, 6.896], [8.619, 2.397, 6.009], [10.426, 2.011, 1.605], [5.907, 9.113, 5.325], [6.337, 3.883, 5.434], [2.844, 1.222, 9.097], [6.569, 0.671, 6.534], [1.258, 10.235, 5.898], [9.131, 9.281, 9.54], [6.087, 3.52, 8.036], [8.678, 3.318, 0.62], [6.786, 8.99, 7.872], [2.064, 1.04, 3.655], [10.565, 4.732, 1.765], [5.954, 3.876, 2.537], [3.762, 10.001, 4.574], [5.861, 0.965, 4.099], [7.093, 6.116, 2.031], [0.015, 6.428, 3.603], [3.598, 2.187, 5.36], [9.854, 6.888, 5.932], [9.46, 10.062, 6.92], [9.845, 7.106, 8.443], [2.031, 3.468, 3.067], [6.367, 4.997, 10.26], [0.962, 7.68, 1.451], [0.432, 3.446, 9.985], [8.104, 2.306, 3.308], [1.739, 10.201, 1.146], [4.856, 7.016, 4.175]], "Si": [[4.275, 1.176, 9.851], [6.646, 10.541, 5.103], [0.123, 6.408, 7.249], [2.625, 9.39, 5.58], [8.543, 6.011, 5.516], [6.083, 6.207, 0.753], [6.521, 10.6, 8.002], [10.327, 3.466, 0.784], [9.24, 10.513, 8.459], [3.268, 9.596, 0.964], [8.01, 9.503, 2.895], [9.192, 2.47, 4.52]]}}, "run_times": ["melt and quench on the learned potential PET-MAD-S 1.6 (with VASP's single points, to correct its pressure), 6 runs (100 to 103 atoms): 4,549 to 9,220 s each on 4 vCPUs (AMD EPYC, Intel Xeon).", "r²SCAN+rVV10 relaxation in VASP, 6 runs (100 to 103 atoms): 298 to 1,050 s each on 16 vCPUs (AMD EPYC).", "r²SCAN response to a field in VASP, 4 runs (100 to 103 atoms): 783 to 1,517 s each on 16 vCPUs (AMD EPYC, Intel Xeon).", "r²SCAN+rVV10 force constants in VASP, 4 runs (100 to 103 atoms): 601 to 991 s each on 16 vCPUs (AMD EPYC, Intel Xeon).", "r²SCAN+rVV10 elastic constants in VASP, with no result, 2 runs: 700 to 902 s each on 16 vCPUs (AMD EPYC).", "HSE06 levels in VASP, 4 runs (100 to 103 atoms): 121 to 211 s each on 16 vCPUs (AMD EPYC).", "r²SCAN optical spectrum in VASP, 4 runs (100 to 103 atoms): 431 to 1,053 s each on 16 vCPUs (AMD EPYC, Intel Xeon).", "r²SCAN+rVV10 elastic constants in VASP, 4 runs (100 to 103 atoms): 671 to 1,084 s each on 16 vCPUs (AMD EPYC, Intel Xeon)."]}